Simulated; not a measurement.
{"formula": "La5Sn3Cl", "space_group": "P6_3/mcm", "property": "magnetic ground state among collinear orders", "method": {"name": "r²SCAN", "program": "dft", "known_error": "On metals with no moment on V to Ni or in an f shell in our tests, it told rightly whether a magnet has a net moment or is an antiferromagnet in 4 of 7, gave moments to 7 of 18 that have no magnetic order, and made weak magnets' moments several times too large. Its competing phases and elements may have used one too. Put on one zero, their energies agreed within 0.13 meV per atom in nine of ten, but about one magnetic run in fifty ended in another state."}, "notes": ["The moments are spins alone, and a site's is that within a sphere whose radius is about 0.4 of its atom's shortest bond.", "A label such as La1 counts that element's sites, in the structure's order.", "The values with spin–orbit coupling rest on a further run, with no atom moved and the spins started along c. All the others leave it out.", "The polarisation is averaged over about 0.1 eV.", "r²SCAN can give a metal moments that are too large, or that the real one lacks, and can choose the wrong order."], "caution": "Some of these results are doubtful; see the notes after them.", "values": {"magnetic_order": "ferromagnetic", "kind_of_order_is_decided_in_this_method": true, "net_moment_μB_per_formula_unit": 1.99, "magnetisation_T": 0.082, "site_moments_μB": {"La1": 0.31, "La2": 0.12, "Sn": -0.07}, "spin_polarisation_at_fermi_level_percent": 88, "with_spin_orbit": {"sizes_of_spin_moments_μB": {"La": {"from": 0.13, "to": 0.3}}, "net_spin_moment_μB_per_formula_unit": 1.98}, "without_it_on_the_same_k_points": {"sizes_of_spin_moments_μB": {"La": {"from": 0.13, "to": 0.3}}, "net_spin_moment_μB_per_formula_unit": 1.98}, "list_of_orders": [{"order": "parallel spins", "energy_meV_per_magnetic_atom": 0}, {"order": "spins opposed in half of the La1–La1 pairs at 3.49 Å and none at 5.57 Å (0.2 μB on La)", "energy_meV_per_magnetic_atom": 29}, {"order": "spins opposed in none of the La1–La1 pairs at 3.49 Å and 1/3 at 5.57 Å", "energy_meV_per_magnetic_atom": 30}, {"order": "spins opposed in all of the La1–La1 pairs at 3.49 Å and none at 5.57 Å (0.2 μB on La)", "energy_meV_per_magnetic_atom": 40}]}, "structure": {"cell": {"a": 9.655, "c": 6.976}, "sites": [["La", "4d", "1/3", "2/3", 0], ["La", "6g", 0.2635, 0, 0.25], ["Sn", "6g", 0.6128, 0, 0.25], ["Cl", "2b", 0, 0, 0]], "relaxed_in": "r²SCAN", "starting_structure": "a measured one from the Crystallography Open Database"}, "ground_state": {"method": "r²SCAN", "program": "dft", "energy_above_hull_meV_per_atom": 0}, "notes_on_the_results": {"notes": ["By their coarse meshes of k-points, the list's energies can be several meV off.", "This is the lowest state found from 13 collinear starts. The list's distances and energies, per magnetic atom, are from rougher runs with fewer k-points, on the structure relaxed from parallel spins. With the two compared states relaxed and with the full k-points, the best other state lies 28 meV per magnetic atom higher. The list leaves out further states, from +41 up. The atoms that count as magnetic here are 2/5 of the La."]}}